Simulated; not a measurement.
{"formula": "Sr2Pt4Ga3Sn", "space_group": "P-4m2", "property": "Bader charges", "method": {"name": "r²SCAN, with Bader's analysis of the density", "program": "our DFT code", "known_error": "In our tests on over 100 crystals, our DFT code's and VASP's mean charges of an element differed by 0.01 e in the median, and by about 0.3 e at most, in perchlorates, where our DFT code's match a calculation with all the electrons."}, "notes": ["Sites are numbered by element in the order of the structure's list, and are given only where an element's atoms differ by 0.05 e or more.", "A Bader charge is not an oxidation state: in a salt it's usually smaller, and in an alloy it also counts how the atoms share the space.", "Our own script averages the atoms' charges, and gives any maximum of the density on a bond between two like atoms of a non-metal or metalloid to those atoms.", "Electrons between the atoms, as in an electride, count as an atom's unless the density has a maximum there.", "The values leave out spin–orbit coupling."], "structure": {"cell": {"a": 4.48, "c": 10.264}, "sites": [["Sr", "2g", 0, 0.5, 0.2389], ["Pt", "1a", 0, 0, 0], ["Pt", "1b", 0.5, 0.5, 0], ["Pt", "2g", 0, 0.5, 0.6376], ["Ga", "1c", 0.5, 0.5, 0.5], ["Ga", "2g", 0, 0.5, 0.882], ["Sn", "1d", 0, 0, 0.5]], "relaxed_in": "r²SCAN", "starting_structure": "a calculated one from the Alexandria database"}, "values": {"mean_charges_e": {"Sr": 1.45, "Pt": -1.23, "Ga": 0.5, "Sn": 0.54}, "charges_of_unlike_sites_e": {"Pt1": -1.01, "Pt2": -1.01, "Pt3": -1.45, "Ga1": 0.43, "Ga2": 0.53}, "mean_basin_volumes_Å3": {"Sr": 18.0, "Pt": 26.2, "Ga": 15.0, "Sn": 20.2}}, "ground_state": {"method": "r²SCAN", "program": "our DFT code", "energy_above_hull_meV_per_atom": 11, "magnetic_order": "none"}, "run_times": {"this_property": ["Our DFT code, r²SCAN single point with Bader charges (10 atoms, 432 k-points): 38 s on 4 vCPUs (AMD EPYC)."]}}